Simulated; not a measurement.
{"material": "amorphous Zn₆₉W₁₉Ge₁₂ oxide", "nominal_atomic_percent": {"Ge": 4.8, "O": 60.0, "W": 7.6, "Zn": 27.6}, "how_its_cells_were_made": "The learned potential PET-MAD-S 1.6 cooled 6 melts of about 101 atoms (starting temperature 2200 to 4000 K) at 48 to 88 K/ps, with its pressure corrected to DFT's, to 45% of their starting temperature, and then to 300 K in a few ps. VASP, in r²SCAN+rVV10 without spin, then relaxed each glass's atoms and volume at 0 K. Springs kept the hot anions from pairing. So fast a quench leaves more disorder than a real glass has, and the composition may really crystallise or unmix.", "cells": 6, "density": {"method": "The volume that VASP's r²SCAN+rVV10 gave after the learned potential's quench.", "known_error": "It was 4% from the measured density (root mean square) in 45 oxide glasses and dense films.", "g_per_cm3": 5.82}, "thermal_conductivity": {"method": "Calculated by the harmonic theory of Allen and Feldman, in r²SCAN+rVV10 without spin, by our plane-wave PAW DFT code. That relaxed each cell's atoms again at its volume, to 0.003 eV/Å, and found its force constants by perturbation theory, at 500 eV and Γ. They were interpolated to 4×4×4 wavevectors, with the long-ranged forces of the Born charges. A mode's diffusivity sums its couplings to the others by the heat flux, and we gave that sum's delta function a Gaussian's standard deviation of 0.9 to 0.99 meV, which is four spacings of the lower half of the modes. The modes have Bose–Einstein statistics, and the structure is frozen at every temperature. Anharmonicity, the long free paths of sound waves, any electrons' heat and a film's interfaces are left out.", "known_error": "It usually reads low, and it failed its check on films. For about 55 bulk oxide glasses at room temperature, it gave a median 0.8 of the measured value, and 0.65 to 1.1 for eight in ten. About a quarter of those were measured as diffusivities, which we multiplied by our own heat capacities. For 19 oxide and nitride films the median was 0.8 too, but that range was 0.5 to 1.6, and it predicted the changes between one laboratory's films no better than assuming none. In–Zn and In–Ga–Zn oxides read 0.45 to 0.75, and no oxide of Hf or Zr could be checked. Other temperatures are nearly unchecked, and the cold values can be much lower still, as Si₃N₄'s was at 100 K.", "numerical_tests": "In tests on three to fourteen oxide cells each, other k-points, a higher cutoff or HSE06 moved the value at 300 K by under 2%. Twice the atoms moved Al₂O₃'s by 2%, and SiO₂'s by −1 ± 8%. VASP's force constants, with our own sum, agreed within 3% in two cells.", "at_300_k_w_per_m_k": 0.617, "its_standard_error_over_the_cells": 0.02, "by_cell_at_300_k_w_per_m_k": {"1": 0.605, "2": 0.595, "3": 0.649, "4": 0.549, "5": 0.637, "6": 0.665}, "thermal_diffusivity_at_300_k_mm2_per_s": 0.25, "by_temperature_w_per_m_k": {"100 K": 0.383, "150 K": 0.481, "200 K": 0.544, "250 K": 0.586, "300 K": 0.617, "400 K": 0.655, "500 K": 0.677, "600 K": 0.69}}, "minimum_thermal_conductivity": {"method": "Cahill and Pohl's formula, for comparison, with the speeds of sound from Voigt's averages of VASP's r²SCAN+rVV10 elastic constants. For those a learned potential proposed how the ions follow a strain.", "known_error": "For about 75 oxides and nitrides, the value at 300 K was a median 1.0 times the measured one, and 0.7 to 1.6 for eight in ten. Such cells' Young's moduli average about a fifth under the measured ones, so the speeds are probably a tenth low.", "longitudinal_and_transverse_speeds_km_per_s": [4.2, 2.14], "at_300_k_w_per_m_k": 0.79, "at_high_temperature_w_per_m_k": 0.86}, "thermodynamics": {"method": "Our harmonic sums over the same r²SCAN+rVV10 modes of our DFT code, at constant volume.", "known_error": "They weren't checked against measurements. They leave out anharmonicity, expansion, the glass transition and the configurational entropy.", "heat_capacity_j_per_g_k": {"100 K": 0.205, "150 K": 0.286, "200 K": 0.345, "250 K": 0.39, "300 K": 0.423, "400 K": 0.467, "500 K": 0.493, "600 K": 0.509}, "vibrational_entropy_at_300_k_j_per_k_and_mole_of_atoms": 22.6, "zero_point_energy_mev_per_atom": 65.9}, "vibrations": {"method": "Our sums over the same harmonic r²SCAN+rVV10 modes and Allen–Feldman diffusivities of our DFT code, with the cells pooled. A participation ratio is 1 where all atoms share a mode's energy equally.", "known_error": "They weren't checked against measurements. In four cells of various glasses, VASP's wavenumbers agreed within about 5 cm⁻¹ (root mean square). So small a cell describes the lowest band poorly, and overstates a localised mode's participation ratio.", "columns": ["per cent of the modes", "their mean diffusivity in mm²/s", "per cent of the conductivity at 300 K", "their mean participation ratio at Γ", "per cent of the infrared intensity at Γ, by the Born charges of every cell"], "by_wavenumber_per_cm": {"0 to 50": [3.0, 0.588, 9.2, 0.21, 0.2], "50 to 100": [10.7, 0.373, 20.6, 0.3, 1.1], "100 to 150": [12.2, 0.316, 19.6, 0.35, 2.4], "150 to 200": [9.8, 0.285, 13.8, 0.39, 3.7], "200 to 250": [8.5, 0.241, 9.8, 0.38, 3.8], "250 to 300": [7.0, 0.194, 6.1, 0.36, 4.7], "300 to 350": [6.5, 0.171, 4.8, 0.3, 5.9], "350 to 400": [6.0, 0.159, 3.9, 0.25, 6.7], "400 to 450": [5.3, 0.146, 2.9, 0.2, 7.2], "450 to 500": [5.0, 0.139, 2.4, 0.16, 6.9], "500 to 550": [4.3, 0.116, 1.6, 0.13, 7.2], "550 to 600": [3.2, 0.102, 0.9, 0.08, 5.4], "600 to 650": [2.4, 0.087, 0.5, 0.07, 5.6], "650 to 700": [2.3, 0.126, 0.7, 0.07, 7.3], "700 to 750": [2.8, 0.151, 0.9, 0.09, 9.4], "750 to 800": [3.1, 0.161, 0.9, 0.11, 7.6], "800 to 850": [3.2, 0.158, 0.8, 0.1, 7.3], "850 to 900": [1.9, 0.135, 0.4, 0.08, 4.1], "900 to 950": [1.6, 0.067, 0.1, 0.05, 2.3], "950 to 1000": [1.1, 0.014, 0.0, 0.04, 0.9]}}, "dielectric_response": {"method": "Perturbation theory in r²SCAN+rVV10 by our DFT code, on a shifted 2×2×2 mesh, with the ions' part from the harmonic modes at Γ. One soft mode can dominate that part in a cell, so these are medians over every cell.", "known_error": "These weren't themselves checked against measurements. In 356 oxide cells both constants were a median 2% above those of a method in VASP, whose static constant erred by about 25% against measured oxides. That one was 1.6 to 1.8 times too high for five of nine films with much La or Zr, and only 0.4 to 0.6 of the four highest measured constants, those of Nb₂O₅, SrTa₂O₆, LaLuO₃ and a bismuth borate.", "electronic_dielectric_constant": 3.79, "static_dielectric_constant": 12.5, "mean_born_charges_e": {"Ge": 3.35, "O": -1.94, "W": 5.01, "Zn": 2.24}}, "run_times": ["r²SCAN+rVV10 relaxation, perturbation theory with a field and Allen–Feldman sums in our DFT code, 6 runs (97 to 103 atoms): 532 to 704 s each on 16 vCPUs (AMD EPYC)."]}